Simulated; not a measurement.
{"formula": "Na3MnTi2S6", "space_group": "P-1", "property": "relaxed structure and formation energy", "method": {"name": "r²SCAN", "program": "dft", "known_error": "On compounds other than oxides and halides in our tests, it missed measured formation enthalpies by 0.06 eV per atom and volumes by 1.6% on average. Its competing phases and elements may have used any of our builds. Put on one zero, their energies agreed within 0.13 meV per atom in nine of ten, but about one magnetic run in fifty ended in another state."}, "notes": ["A learned potential took the relaxation's first steps, and DFT finished it. No distortion of lower symmetry was looked for, except any that an order of spins or orbitals brings, so the crystal may be unstable against one.", "The hull is built from a list of measured and predicted phases of these elements, in the same method. Most of those were relaxed by a learned potential and then loosely by DFT, which in a few left the potential's cell as it was.", "In our tests the cohesive energies of 22 transition metals missed by 0.4 eV per atom on average, and a compound carries its elements' errors in proportion.", "A label such as Na1 counts that element's sites, in the structure's order.", "The formation energy is relative to bcc Na, antiferromagnetic δ-Mn (lower in r²SCAN than its usual form), ω-Ti (lower in r²SCAN than its usual form) and orthorhombic S₈.", "Its gap is called direct or indirect in the zone of the magnetic cell, which is twice as large as the crystal's primitive cell and folds its bands.", "r²SCAN can choose the wrong magnetic order, or give one to a crystal that really has none."], "caution": "Some of these results are doubtful; see the notes after them.", "structure": {"cell": {"a": 6.281, "b": 6.283, "c": 6.872, "alpha": 81.47, "beta": 72.14, "gamma": 60.44}, "sites": [["Na", "1a", 0, 0, 0], ["Na", "2i", 0.3467, 0.3224, 0.9976], ["Mn", "1f", 0.5, 0, 0.5], ["Ti", "2i", 0.1559, 0.6538, 0.4996], ["S", "2i", 0.0814, 0.345, 0.7214], ["S", "2i", 0.2237, 0.0031, 0.2943], ["S", "2i", 0.4335, 0.6557, 0.706]], "relaxed_in": "r²SCAN", "before_relaxation": {"source": "a calculated one from the Alexandria database", "space_group": "C2/m", "cell": {"a": 6.26, "b": 10.857, "c": 6.944, "beta": 107.54}, "sites": [["Na", "2a", 0, 0, 0], ["Na", "4g", 0, 0.3365, 0], ["Mn", "2d", 0, 0.5, 0.5], ["Ti", "4h", 0, 0.1678, 0.5], ["S", "4i", 0.2271, 0, 0.7089], ["S", "8j", 0.2414, 0.3287, 0.7099]]}}, "values": {"formation_energy_eV_per_atom": -1.477, "energy_above_hull_meV_per_atom": 0, "cohesive_energy_eV_per_atom": 4.27, "band_gap_eV": 0.45, "gap_is_direct": false, "least_direct_gap_eV": 0.51, "density_g_per_cm3": 3.05, "volume_Å3_per_atom": 18.71, "magnetic_order": "antiferromagnetic", "kind_of_order_is_decided_in_this_method": true, "net_moment_μB_per_formula_unit": 0.0, "dimensions_of_bonding": 3, "is_polar": false, "nearest_neighbours_Å": {"Ti–S": 2.43, "Mn–S": 2.54, "Na–S": 2.79}, "neighbours": {"Na1 and Na2": "6 S at 2.79 to 2.88 Å [NaS₆ octahedron, angles 78 to 103°]", "Mn": "6 S (2 at 2.54, 2 at 2.55 and 2 at 2.61 Å) [MnS₆ octahedron, angles 86 to 94°]", "Ti": "6 S at 2.43 to 2.57 Å [TiS₆ octahedron, angles 83 to 94°]", "S1, S2 and S3": "2 Ti at 2.43 to 2.57 Å, 1 Mn at 2.54 to 2.61 Å and 3 Na at 2.79 to 2.88 Å"}, "shortest_distances_of_other_pairs_Å": {"Ti–Ti": 3.36, "Na–Na": 3.52, "Mn–Ti": 3.58, "Na–Ti": 3.85, "Na–Mn": 3.85}, "lowest_mixture_of_other_formulas": [{"formula": "Na2Ti3S6", "space_group": "C2/m", "share_of_atoms": 0.458, "formation_energy_eV_per_atom": -1.604, "structure_is_from": "Alexandria"}, {"formula": "Na2Mn2S3", "space_group": "C2/c", "share_of_atoms": 0.292, "formation_energy_eV_per_atom": -1.247, "structure_is_from": "the Materials Project"}, {"formula": "Na2TiS3", "space_group": "C2/m", "share_of_atoms": 0.25, "formation_energy_eV_per_atom": -1.505, "structure_is_by_analogy": true}], "energy_above_that_mixture_meV_per_atom": -2}, "notes_on_the_results": {"notes": ["The crystal's relaxation began in space group C2/m with 12 atoms in the primitive cell, and didn't keep that symmetry.", "Through its 6 S, each Na shares edges with 6 Na, 2 Mn and 4 Ti, and corners with 2 Mn and 4 Ti. Through its 6 S, Mn shares edges with 6 Na and 6 Ti, and corners with 6 Na. Through its 6 S, Ti shares edges with 6 Na, 3 Mn and 3 Ti, and corners with 6 Na.", "No other structure of this formula was found to lie lower.", "Without a U, the gap in r²SCAN of a compound with moments on an open d shell can be several times too narrow."]}, "run_times": {"relaxation_and_ground_state": ["The learned potential PET-OMat, first guess at the structure, which DFT may not use (12 atoms): 7 s on 4 vCPUs (AMD EPYC).", "r²SCAN single point (12 atoms, 45 k-points, spin-polarised): 28 s on 4 vCPUs (Intel Xeon).", "r²SCAN single point, 20 runs (spin-polarised): from 7 s (12 atoms, 200 k-points, light settings) to 61 s (24 atoms, 120 k-points, light settings) on 16 vCPUs, summing to 10 min.", "r²SCAN relaxation, 3 runs (spin-polarised): from 33 s (12 atoms, 180 k-points, 7 steps) to 57 s (24 atoms, 48 k-points, 6 steps) on 16 vCPUs, summing to 2.0 min.", "r²SCAN single point with band energies, 3 runs (24 atoms, 90 k-points, spin-polarised): from 43 s (bands at 15 k-points) to 2.5 min (bands at 91 k-points) on 16 vCPUs (Intel Xeon), summing to 4.7 min.", "Together these used 4.6 vCPU-hours."]}}